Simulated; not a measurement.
{"formula": "Sc3Mg2Ir", "space_group": "Cmmm", "property": "electric field gradients and quadrupole couplings", "method": {"name": "r²SCAN", "program": "dft", "known_error": "These runs use's own PAW data, which differ from the ground state's."}, "notes": ["The gradients are for atoms at rest. Vzz is the tensor's principal value of largest size. A coupling is the size of eQVzz/h, for the isotope's tabulated quadrupole moment Q (Stone, IAEA, INDC(NDS)-0833, 2021). A site's number counts its element's sites in the structure's order.", "Spin–orbit coupling is left out, which can move the gradients at and beside Ir. In our tests it moved some heavy elements' by next to nothing, and Bi's in Bi₂Se₃ by over half."], "caution": "Some of these results are doubtful; see the notes after them.", "structure": {"cell": {"a": 4.731, "b": 14.149, "c": 7.384}, "sites": [["Sc", "4k", 0, 0, 0.2767], ["Sc", "8n", 0, 0.3244, 0.2875], ["Mg", "2b", 0.5, 0, 0], ["Mg", "2c", 0.5, 0, 0.5], ["Mg", "4i", 0, 0.1656, 0], ["Ir", "4j", 0, 0.1585, 0.5]], "relaxed_in": "r²SCAN", "starting_structure": "a calculated one from the Alexandria database"}, "values": {"sites": {"Sc1": {"Vzz_1e21_V_per_m2": 2.44, "asymmetry": 0.82, "isotope": "45Sc", "quadrupole_coupling_size_MHz": 13.0, "highest_NQR_line_MHz": 2.58}, "Sc2": {"Vzz_1e21_V_per_m2": 1.9, "asymmetry": 0.61, "isotope": "45Sc", "quadrupole_coupling_size_MHz": 10.1, "highest_NQR_line_MHz": 2.08}, "Mg1": {"Vzz_1e21_V_per_m2": 0.5, "asymmetry": 0.99, "isotope": "25Mg", "quadrupole_coupling_size_MHz": 2.4, "highest_NQR_line_MHz": 0.635}, "Mg2": {"Vzz_1e21_V_per_m2": -0.35, "asymmetry": 0.78, "isotope": "25Mg", "quadrupole_coupling_size_MHz": 1.71, "highest_NQR_line_MHz": 0.469}, "Mg3": {"Vzz_1e21_V_per_m2": 0.79, "asymmetry": 0.05, "isotope": "25Mg", "quadrupole_coupling_size_MHz": 3.8, "highest_NQR_line_MHz": 1.14}, "Ir": {"Vzz_1e21_V_per_m2": 6.71, "asymmetry": 0.18, "Vzz_axis": "along b", "isotope": "191Ir", "quadrupole_coupling_size_MHz": 132, "highest_NQR_line_MHz": 66.6}}}, "ground_state": {"method": "r²SCAN", "program": "dft", "energy_above_hull_meV_per_atom": 29, "magnetic_order": "none"}, "notes_on_the_results": {"notes": ["By Löwdin's projections in the DFT code, Ir's d orbitals hold 8.15 electrons, and dxy + dx²−y² − (dxz + dyz)/2 − dz² is +0.01, with z along the axis of Vzz. These counts move charge from anions to cations, so they compare only between sites with like neighbours, and to about 0.03 electron. A positive imbalance makes Vzz more positive, but uneven p orbitals, which aren't counted, often outweigh it.", "The gradient at Ir is less sure than the known error says.", "At Sc1, Sc2, Mg1, Mg2 and Mg3, a coarser mesh of k-points may change the gradient by up to a quarter, or by 0.04 × 10²¹ V/m² where it is small.", "Where the asymmetry is near 1, Vzz's sign and axis say little."]}, "run_times": {"this_property": ["r²SCAN single point with electric field gradients (12 atoms, 750 k-points): 2.3 min on 4 vCPUs (Intel Xeon).", "r²SCAN single point with electric field gradients on a coarser k-mesh as a check (12 atoms, 384 k-points): 55 s on 4 vCPUs (Intel Xeon).", "r²SCAN single point (12 atoms, 384 k-points): 15 s on 16 vCPUs (AMD EPYC).", "Together these used 17 vCPU-minutes."]}}